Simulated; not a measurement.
{"formula": "Cu3CrS4", "space_group": "I-42m", "property": "relaxed structure and formation energy", "method": {"name": "r²SCAN", "program": "dft", "known_error": "On magnetic metals in our tests, it missed measured formation enthalpies by 0.08 eV per atom and volumes by 2% on average. Its competing phases and elements may have used any of our builds. Put on one zero, their energies agreed within 0.13 meV per atom in nine of ten, but about one magnetic run in fifty ended in another state."}, "notes": ["A learned potential took the relaxation's first steps, and DFT finished it. No distortion of lower symmetry was looked for, except any that an order of spins or orbitals brings, so the crystal may be unstable against one.", "The hull is built from a list of measured and predicted phases of these elements, in the same method. Most of those were relaxed by a learned potential and then loosely by DFT, which in a few left the potential's cell as it was.", "In our tests the cohesive energies of 22 transition metals missed by 0.4 eV per atom on average, and a compound carries its elements' errors in proportion.", "The states at the Fermi level are averaged over about 0.1 eV.", "A label such as Cu1 counts that element's sites, in the structure's order.", "The formation energy is relative to fcc Cu, antiferromagnetic bcc Cr and orthorhombic S₈.", "Without a U, r²SCAN can turn an insulating sulfide or selenide with moments into a metal, as r²SCAN did GaV₄S₈ in our tests, though most such metals had no gap in HSE06 either.", "r²SCAN can give a metal moments that are too large, or that the real one lacks, and can choose the wrong order."], "values": {"formation_energy_eV_per_atom": -0.491, "energy_above_hull_meV_per_atom": 55, "cohesive_energy_eV_per_atom": 3.86, "band_gap_eV": 0.0, "states_at_fermi_level_per_eV_per_atom": 0.45, "unenhanced_sommerfeld_coefficient_mJ_per_K2_per_mol_of_atoms": 1.06, "density_g_per_cm3": 4.38, "volume_Å3_per_atom": 17.59, "magnetic_order": "ferromagnetic", "kind_of_order_is_decided_in_this_method": true, "net_moment_μB_per_formula_unit": 1.0, "dimensions_of_bonding": 3, "is_polar": false, "nearest_neighbours_Å": {"Cr–S": 2.2, "Cu–S": 2.27}, "neighbours": {"Cu1": "4 S at 2.28 Å [CuS₄ tetrahedron]", "Cu2": "4 S at 2.27 Å [CuS₄ tetrahedron]", "Cr": "4 S at 2.20 Å [CrS₄ tetrahedron]", "S": "1 Cr at 2.20 Å and 3 Cu (2 at 2.27 and 1 at 2.28 Å)"}, "shortest_distances_of_other_pairs_Å": {"Cu–Cu": 3.67, "Cu–Cr": 3.67}, "lowest_mixture_of_other_formulas": [{"formula": "CuCr2S4", "space_group": "Fd-3m", "share_of_atoms": 0.438, "formation_energy_eV_per_atom": -0.89, "structure_is_from": "the Materials Project"}, {"formula": "Cu3S2", "space_group": "P-42_1m", "share_of_atoms": 0.312, "formation_energy_eV_per_atom": -0.267, "structure_is_by_analogy": true}, {"formula": "CuS", "space_group": "R-3m", "share_of_atoms": 0.25, "formation_energy_eV_per_atom": -0.293, "structure_is_from": "our own calculations"}], "energy_above_that_mixture_meV_per_atom": 55}, "structure": {"cell": {"a": 5.22, "c": 10.332}, "sites": [["Cu", "2a", 0, 0, 0], ["Cu", "4d", 0, 0.5, 0.25], ["Cr", "2b", 0, 0, 0.5], ["S", "8i", 0.2432, 0.2432, 0.3773]], "relaxed_in": "r²SCAN", "before_relaxation": {"source": "a calculated one from the Alexandria database", "space_group": "I-42m", "cell": {"a": 5.26, "c": 10.303}, "sites": [["Cu", "2a", 0, 0, 0], ["Cu", "4d", 0, 0.5, 0.25], ["Cr", "2b", 0, 0, 0.5], ["S", "8i", 0.2403, 0.2403, 0.3785]]}}, "notes_on_the_results": {"notes": ["Through its 4 S, each Cu shares corners with 8 Cu (Cu–S–Cu 108 to 109°) and 4 Cr. Through its 4 S, Cr shares corners with 12 Cu.", "Another structure of this formula, one built by analogy with a form of Cu₃VS₄, in space group P-43m, lies 9 meV per atom below the crystal. That structure has a formation energy of −0.500 eV per atom and 19.5 Å³ per atom, and is listed with 8 atoms in its primitive cell. On its own mesh of k-points, that structure's gap is zero in r²SCAN (a full calculation may find another magnetic order, and a gap that differs by about 1 eV).", "The CuS in the mixture lies 8 meV per atom below a measured form, which is in space group P6_3/mmc (COD 9009723)."]}, "run_times": {"relaxation_and_ground_state": ["The learned potential PET-OMat, first guess at the structure, which DFT may not use (8 atoms): 10 s on 4 vCPUs (AMD EPYC).", "r²SCAN single point, 13 runs (8 atoms): from 9 s (400 k-points, light settings) to 34 s (784 k-points, spin-polarised) on 4 vCPUs (Intel Xeon), summing to 4.4 min.", "r²SCAN single point, 8 runs (spin-polarised): from 11 s (16 atoms, 196 k-points, light settings) to 74 s (32 atoms, 196 k-points) on 16 vCPUs, summing to 3.6 min.", "r²SCAN relaxation, 3 runs (8 atoms, spin-polarised): from 10 s (245 k-points, 5 steps) to 23 s (600 k-points, 4 steps) on 16 vCPUs (AMD EPYC), summing to 50 s.", "r²SCAN single point with band energies, 2 runs (8 atoms, 784 k-points, spin-polarised): 12 s (bands at 11 k-points) and 21 s (bands at 153 k-points) on 16 vCPUs (AMD EPYC).", "Together these used 98 vCPU-minutes."]}}